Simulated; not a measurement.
{"formula": "RbBeUS4", "space_group": "P2_1/m", "property": "effective masses", "method": {"name": "r²SCAN without spin–orbit coupling or phonons, as the bare bands' conductivity masses, averaged over each edge's carriers at 300 K", "program": "The DFT code and BoltzTraP2 26.3.1", "known_error": "We have no test on magnets or on f bands, whose masses depend strongly on the functional."}, "notes": ["A carrier's mass is the harmonic mean over directions.", "The distance to the next band is the least at one k-point, among the states within 0.1 eV of the edge.", "The masses are averaged over magnetic domains.", "The moments are held in their order, which a real crystal may have lost at 300 K. Another order, even of nearly the same energy, can halve or double a heavy mass.", "Values are capped at 50 mₑ. A heavier mass is only rough, and the interpolation's noise can make it far too light.", "In reality an actinide's 5f bands are much changed by spin–orbit coupling and by correlation, which are left out, so the figures for any edge that is made of them are only a rough guide.", "The remaining notes are on the crystal's structure and ground state.", "A partly filled 5f shell has several states in r²SCAN, and a calculation can end in one that is up to 0.1 eV per atom above the lowest, with another gap and another ranking of the magnetic orders.", "The ground state's moments on uranium are the spins alone, without the orbital moments that spin–orbit coupling brings. The real moments on uranium, and their order, may be quite different, or they may vanish.", "r²SCAN puts the filled 5f levels of uranium too high and the empty ones too low, so the real gap may be much wider than r²SCAN's.", "The ground state's two gaps alone don't show whether spin–orbit coupling has inverted the bands.", "r²SCAN can choose the wrong magnetic order, or give one to a crystal that really has none."], "caution": "Some of these results are doubtful; see the notes after them.", "structure": {"cell": {"a": 6.161, "b": 6.333, "c": 8.993, "beta": 109.42}, "sites": [["Rb", "2e", 0.2472, 0.25, 0.4462], ["Be", "2e", 0.719, 0.25, 0.8395], ["U", "2e", 0.258, 0.25, 0.9458], ["S", "2e", 0.912, 0.25, 0.6881], ["S", "2e", 0.9382, 0.25, 0.0736], ["S", "4f", 0.4879, 0.503, 0.8049]], "relaxed_in": "r²SCAN", "starting_structure": "a calculated one from the Alexandria database"}, "values": {"electron_mass_mₑ": 2.5, "electron_masses_by_direction_mₑ": {"along a": 0.89, "along b": 16, "normal to the ab plane": "over 50"}, "electron_density_of_states_mass_mₑ": 5.1, "effective_density_of_conduction_states_at_300_K_per_cm3": 2.9e+20, "distance_to_the_next_conduction_band_of_its_spin_eV": 0.26, "hole_mass_mₑ": 0.46, "hole_masses_by_direction_mₑ": {"along b": 0.23, "along a": 0.46, "normal to the ab plane": 26}, "hole_density_of_states_mass_mₑ": 0.92, "effective_density_of_valence_states_at_300_K_per_cm3": 2.2e+19, "distance_to_the_next_valence_band_of_its_spin_eV": 0.15}, "ground_state": {"method": "r²SCAN", "program": "dft", "energy_above_hull_meV_per_atom": 75, "magnetic_order": "antiferromagnetic"}, "notes_on_the_results": {"notes": ["Electrons: 0.89 mₑ along a, 16.4 along b and 2200 normal to the ab plane, with a harmonic mean of 2.53. Their density-of-states mass, with all bands and valleys, is 5.07 mₑ. At the edge's own wavevector, the next band of its spin lies 0.40 eV higher. Among the states within 0.1 eV of the edge, that vertical distance falls to about 0.26 eV.", "The gap of these bands, 0.20 eV, is well under HSE06's, 1.01, so a light band's mass is probably too light.", "The magnetic cell is twice as large as the crystal's primitive cell. That folds the bands, so the next band can be the same one, brought from another wavevector."]}, "run_times": {"this_property": ["r²SCAN single point with band energies, 7 runs (28 atoms, 60 k-points, spin-polarised): from 39 s (bands at 46 k-points) to 4.2 min (bands at 320 k-points) on 16 vCPUs, summing to 16 min.", "BoltzTraP2, band interpolation and Boltzmann transport (28 atoms, 12 bands, 694 irreducible k-points): 31 s on 4 vCPUs (AMD EPYC).", "Together these used 4.2 vCPU-hours."]}}